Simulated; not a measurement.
{"about": "The threshold displacement energy is the least kinetic energy that one atom of a crystal has to be given for a defect to be left behind. It decides which ions and electrons damage the crystal in plasma etching, ion implantation and electron microscopy, and it depends strongly on the direction of the kick. This record gathers one atom's thresholds in all the directions that were calculated, each of which has a record of its own. Simulators of implantation and radiation damage take the mean over directions. The damage may be among any of the crystal's elements, and not only the struck one.", "case": "Al, bonded to 4 N, in AlN (wurtzite structure)", "method": "Born–Oppenheimer molecular dynamics in r²SCAN, in VASP (plane waves to 400 eV, the PAW files Al_GW, N_GW_new, the Γ point alone, no spin, and Gaussian smearing of 0.1 eV), in a cell of 192 atoms at the lattice constants of r²SCAN. One atom of the relaxed crystal is given the kick, and our own velocity Verlet integrator moves the atoms on VASP's forces. Friction on the half of the atoms that lie farthest from the kick stands in for the rest of the crystal. A trajectory ends once every atom is back on a site of its own element, though not necessarily its first one, or once the damage has stopped changing. What is left is then relaxed, and counts as damage if an atom is still out of place and the cell lies over 0.5 eV above the perfect one. The kick is raised in strides of 20%, or more while no atom gets far, and the first stride that leaves damage is halved. Where an atom first went over 1.8 bonds and came back, at under two thirds of the threshold, the kicks 9.5% on either side are tried too.", "limits": "The nuclei are classical and start at rest, with no thermal or zero-point motion, which would blur the threshold. The electrons stay in their lowest state without spin, so excited states and doping play no part. The cell as a whole is neutral, though a vacancy and an interstitial in it can take opposite charges. Damage counts as lasting if it's still there at the end, however small the barrier to its healing, so much of it may not survive at room temperature. A stronger kick doesn't always leave more damage, and a narrow window of damage can be missed between the kicks that were tried, or below them.", "tests_of_the_method": "The cell's size, the friction and the rules for ending a trajectory were tested without DFT, on 180 thresholds in eight classical models of Si, diamond, SiC, GaN, CdTe, quartz and MgO, against longer runs in cells of about 4,000 atoms with no friction, and with the damage relaxed in both. Of the thresholds for any damage, 60% were the same and 86% within 20%, but 8% differed by over a factor of 1.5, and those for a vacancy and an interstitial did about as well. In the same models a search in steps of 9.5% found a lower window of damage in a tenth of the cases, a median 30% lower. The PAW files' errors at short range are from two free atoms' energy in r²SCAN, in VASP at 400 eV, less that with all electrons, in PySCF. Of 24 relaxed vacancy–interstitial pairs that were drawn at random (in Al2O3, AlN, GaAs, Ge, MgO, Si3N4, SiC, SiGe, SiO2), and run for 0.5 ps at about 250 K, 24 lasted. ", "lab_check": "In tetrahedral semiconductors this method passed its check against measurements. It sets r²SCAN's least threshold for a vacancy and an interstitial, over 10 to 16 directions, against one study's least threshold for each atom, as measured by irradiation with electrons: Si in Si, 10.4 against 12.9 eV (−19%, Loferski and Rappaport, Phys. Rev. 111, 432 (1958)); Ge in Ge, 9.52 against 14.5 eV (−34%, Loferski and Rappaport, Phys. Rev. 111, 432 (1958)); C in diamond, 31.1 against 35 eV (−11%, Phys. Rev. B 14, 3690 (1976)); C in SiC (3C), 18 against 21 eV (−14%, Limoge, C. R. Physique 9, 370 (2008)); As in GaAs, 10.4 against 10 eV (+4%, Barry et al., IEEE Trans. Nucl. Sci. 37, 1726 (1990)); P in InP, 10.4 against 8 eV (+30%, Massarani and Bourgoin, Phys. Rev. B 34, 2470 (1986)); Ga in GaN, 23.7 against 19 eV (+25%, IEEE Trans. Nucl. Sci. (2002)). The median error is 19%, against a pass mark of 25%. Of the 13 pairs whose measured values differ by a factor of 1.5 or more, 11 are in the right order, against a mark of 80%, and the error in their log ratios is 32% of those ratios' size, against a mark of 50%. Our rule for an empty site was changed after InP's first results had been seen. That is 7 of the 14 atoms that were planned, and the rest were left out for their cost and their little use in chips. Indium in InP wasn't among them, as its two measurements disagree (3 to 4 eV, and 6.7), but our 10.4 eV is at least 55% over both, and with 6.7 the pairs' order would just miss its mark. Our damage may be among any element and has to last only a picosecond or less, whereas a measurement is put down to one element, and sees only defects that last far longer.", "crystal_in_r²SCAN": {"name": "AlN (wurtzite structure)", "axes_in_which_directions_are_indexed_Å": {"a": [3.103, 0.0, 0.0], "b": [-1.552, 2.687, 0.0], "c": [0.0, 0.0, 4.976]}, "volume_per_atom_Å³": 10.37, "masses_Da": {"Al": 26.98, "N": 14.01}, "shortest_distance_between_the_supercell's_images_Å": 13.6, "the_struck_atom's_bonds_Å": {"N": [1.89, 1.89, 1.89, 1.9]}, "the_struck_atom's_Bader_charge": 2.4, "mean_Bader_charges": {"Al": 2.4, "N": -2.4}}, "threshold_in_r²SCAN_for_any_lasting_damage": {"least_found": {"eV": 26.0, "direction": "about 3° off the line of one of its bonds, towards that neighbour, 3° from pointing at a bonded neighbour", "note": "The site that is emptied is one of N."}, "mean_over_random_directions": {"eV": 52.1, "standard_error_eV": 7.3, "standard_error_as_percent": 14, "directions": 6}}, "threshold_in_r²SCAN_for_a_vacancy_and_an_interstitial": {"least_found": {"eV": 26.0, "direction": "about 3° off the line of one of its bonds, towards that neighbour, 3° from pointing at a bonded neighbour", "note": "The site that is emptied is one of N."}, "mean_over_random_directions": {"eV": 52.1, "standard_error_eV": 7.3, "standard_error_as_percent": 14, "directions": 6}}, "by_direction_in_r²SCAN": [{"direction": "about 3° off [0 0 0 1], 3° from pointing at a bonded neighbour", "unit_vector": [0.011, 0.052, 0.999], "for_any_lasting_damage_eV": 102.0, "for_a_vacancy_and_an_interstitial_eV": 102.0, "note": "The site that is emptied is one of N."}, {"direction": "about 3° off [0 0 0 −1], 69° from pointing at a bonded neighbour", "unit_vector": [0.042, 0.033, -0.999], "for_any_lasting_damage_eV": 102.0, "for_a_vacancy_and_an_interstitial_eV": 102.0}, {"direction": "about 3° off [1 1 −2 0], 33° from pointing at a bonded neighbour", "unit_vector": [0.454, 0.891, -0.002], "for_any_lasting_damage_eV": 59.0, "for_a_vacancy_and_an_interstitial_eV": 59.0, "note": "The site that is emptied is one of N."}, {"direction": "about 3° off [1 0 −1 0], 59° from pointing at a bonded neighbour", "unit_vector": [0.888, 0.459, -0.023], "for_any_lasting_damage_eV": 93.0, "for_a_vacancy_and_an_interstitial_eV": 93.0}, {"direction": "about 3° off the line of one of its bonds, towards that neighbour, 3° from pointing at a bonded neighbour", "unit_vector": [-0.848, -0.434, -0.305], "for_any_lasting_damage_eV": 26.0, "for_a_vacancy_and_an_interstitial_eV": 26.0, "note": "The site that is emptied is one of N. In this direction the damage was watched three times as long as in others, since that of one kick had healed, or seemed to change, after the usual time."}, {"direction": "about 3° off the line of one of its bonds, away from that neighbour, 67° from pointing at a bonded neighbour", "unit_vector": [0.799, 0.518, 0.305], "for_any_lasting_damage_eV": 28.4, "for_a_vacancy_and_an_interstitial_eV": 28.4}, {"direction": "random direction 1, along [0.78 0.11 −0.89 −1], 52° from pointing at a bonded neighbour", "unit_vector": [0.542, 0.4, -0.739], "for_any_lasting_damage_eV": 41.0, "for_a_vacancy_and_an_interstitial_eV": 41.0}, {"direction": "random direction 2, along [−0.7 1 −0.3 0.12], 50° from pointing at a bonded neighbour", "unit_vector": [-0.673, 0.729, 0.128], "for_any_lasting_damage_eV": 37.4, "for_a_vacancy_and_an_interstitial_eV": 37.4}, {"direction": "random direction 3, along [−0.73 1 −0.27 −0.28], 43° from pointing at a bonded neighbour", "unit_vector": [-0.681, 0.678, -0.276], "for_any_lasting_damage_eV": 84.8, "for_a_vacancy_and_an_interstitial_eV": 84.8}, {"direction": "random direction 4, along [0.91 −0.22 −0.69 −1], 48° from pointing at a bonded neighbour", "unit_vector": [0.638, 0.191, -0.746], "for_any_lasting_damage_eV": 41.0, "for_a_vacancy_and_an_interstitial_eV": 41.0}, {"direction": "random direction 5, along [−0.52 1 −0.48 0.13], 41° from pointing at a bonded neighbour", "unit_vector": [-0.51, 0.848, 0.141], "for_any_lasting_damage_eV": 59.0, "for_a_vacancy_and_an_interstitial_eV": 59.0}, {"direction": "random direction 6, along [−0.51 0.89 −0.38 −1], 42° from pointing at a bonded neighbour", "unit_vector": [-0.363, 0.528, -0.768], "for_any_lasting_damage_eV": 49.1, "for_a_vacancy_and_an_interstitial_eV": 49.1}], "structures": {"about": "Lengths are in Å, positions are Cartesian, and atoms are counted from 0.", "primitive_cell": {"symbols": ["Al", "Al", "N", "N"], "cell": [[3.1032, 0.0, 0.0], [-1.5516, 2.6875, 0.0], [0.0, 0.0, 4.9755]], "positions": [[0.0, 1.7916, 4.9638], [1.5516, 0.8958, 2.4761], [0.0, 1.7916, 1.8864], [1.5516, 0.8958, 4.3742]]}, "struck_atom_of_the_primitive_cell": 0, "supercell_in_primitive_vectors": [[3, 3, -2], [-3, -3, -2], [1, 5, 0]], "struck_atom_of_the_supercell": {"number": 0, "starts_at": [-3.103, -3.583, -4.987]}}, "run_times": ["a leg of a r²SCAN trajectory in VASP, 262 runs (192 atoms): 295 to 3,866 s each on 32 vCPUs (AMD EPYC, Intel Xeon).", "r²SCAN relaxation after a trajectory, in VASP, 15 runs (192 atoms): 402 to 1,061 s each on 32 vCPUs (AMD EPYC, Intel Xeon)."]}